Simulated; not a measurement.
{"formula": "V12RuGa3", "space_group": "Pmmm", "property": "orbital make-up of the electronic states", "method": {"name": "r²SCAN, with Löwdin's projections of the states", "program": "our DFT code", "known_error": "In our tests on 61 crystals, our DFT code and VASP agreed within 0.05 eV on a centre and 1 point on a share nine times in ten, but another choice of orbitals often changes a share by 10 to 60% of itself, and typically moves a centre by 0.1 eV, or by 0.3 for an early metal's d and 0.7 for a metal's p."}, "notes": ["Our DFT code projects the states on free atoms' orbitals, made orthogonal by Löwdin's method, and our own script averages over energy, so counts and shares are approximate.", "A shell's centre is the mean energy of the middle 80% of its filled states, over all its element's atoms, and its marks are the means around their 10% and 90% points. Its count includes its share of the bonds, so a formally empty shell has one too.", "Energies are from the Fermi level, and states are counted down to −12 eV, or −17 for V 3d, Ga 4s and Ga 4p. A shell may have gaps between its marks, so its centre is a mean and needn't be a level. Weight in a distant band can pull a mark far out, and the centre too.", "Densities of states are of both spins, and are converged to about 5%, except beside narrow peaks and in dips. Those at the Fermi level are averaged over about 0.1 eV, so beside a steep edge they take in its tail.", "The rest of the states lies in shells that aren't named, such as most elements' outer s, or in no orbital, as between the atoms. Most metals' empty p shells aren't projected on, so their neighbours' counts and shares take in part of that weight."], "caution": "The crystal's structure or ground state is in some doubt; see the notes after the results.", "structure": {"cell": {"a": 4.736, "b": 4.762, "c": 9.508}, "sites": [["V", "2i", 0.2534, 0, 0], ["V", "2j", 0.2499, 0, 0.5], ["V", "2r", 0, 0.5, 0.119], ["V", "2r", 0, 0.5, 0.3696], ["V", "4v", 0.5, 0.2553, 0.2474], ["Ru", "1f", 0.5, 0.5, 0], ["Ga", "1h", 0.5, 0.5, 0.5], ["Ga", "2q", 0, 0, 0.2501]], "relaxed_in": "r²SCAN", "starting_structure": "a calculated one from the Alexandria database"}, "values": {"filled_shells": {"V 3d": {"electrons_per_atom": 4.0, "centre_eV": -1.56, "lower_mark_eV": -3.6, "upper_mark_eV": -0.3}, "Ru 4d": {"electrons_per_atom": 7.3, "centre_eV": -3.21, "lower_mark_eV": -4.2, "upper_mark_eV": -1.4}, "Ga 4s": {"electrons_per_atom": 1.2, "centre_eV": -7.31, "lower_mark_eV": -8.4, "upper_mark_eV": -4.1}, "Ga 4p": {"electrons_per_atom": 2.7, "centre_eV": -2.92, "lower_mark_eV": -4.8, "upper_mark_eV": -1.1}}, "states_at_the_fermi_level_per_eV_per_atom": 1.12, "mean_states_per_eV_per_atom_in_ranges_from_the_fermi_level": {"−1.5 to 0 eV": 1.22, "−0.3 to 0 eV": 1.25, "0 to 0.3 eV": 0.98, "0 to 1.5 eV": 0.83}, "shares_at_the_fermi_level_percent": {"V 3d": 87, "Ga 4p": 3, "Ru 4d": 1, "the rest": 8}, "states_at_the_fermi_level_per_eV_per_atom_of_its_element": {"V 3d": 1.29, "Ru 4d": 0.25, "Ga 4s": 0.021, "Ga 4p": 0.2}}, "ground_state": {"method": "r²SCAN", "program": "our DFT code", "energy_above_hull_meV_per_atom": 32, "magnetic_order": "antiferromagnetic"}, "notes_on_the_results": {"notes": ["Within 1.5 eV of the Fermi level the density of states, per eV and atom and averaged over about 0.1 eV, is highest (1.57) at the lower end of that range. Within 1.5 eV of the Fermi level it is lowest (0.62) at +1.00 eV.", "The remaining notes are on the crystal's structure and ground state.", "DFT often gives a metal weak moments that the real one lacks, so this one's may not be real."]}, "run_times": {"this_property": ["Our DFT code, r²SCAN single point with density of states (16 atoms, 256 k-points, 1,372-point k-mesh for the density of states, spin-polarised): 5.0 min on 16 vCPUs (AMD EPYC)."]}}